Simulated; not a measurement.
{"material": "amorphous Sc₀.₈Ca₀.₂O₁.₄ on In₂AsP", "family": "amorphous insulators on silicon, germanium and other cubic channels", "design": {"channel": "In2AsP", "host": "Sc", "guest": "Ca", "share": 0.2, "nitrogen": 0}, "what": "one periodic stack of amorphous Sc₀.₈Ca₀.₂O₁.₄ and In₂AsP(001), with two interfaces", "formula": "Ca13In48Sc52As20O103P20", "method": "A stack is periodic, with two abrupt interfaces on In₂AsP(001), and has no native oxide, interlayer, hydrogen or fixed charge. Both of the channel's faces end in In. The insulator has just enough extra anions to take the electrons of the faces' cut bonds. The channel is an unstrained, ordered cell of eight atoms, and not a random alloy. The insulator was melted and quenched between the faces by the learned potential PET-MAD, with every mass set to 25 u, under restraints that keep the channel whole, its back bonds free of anions, the anions apart and the film unpolarised. Then r²SCAN relaxed it for up to about eight steps at one k-point, with the channel's inner planes held, and lined up the two sides by the potentials at their atoms. The insulator's edges are medians over 6 cells of the glass alone, which PET-MAD quenched and r²SCAN relaxed. They are from PBE0 with 1/ε∞ of exact exchange, in one snapshot of PET-MAD's zero-point and 300 K vibrations. The channel's edges are HSE06's at r²SCAN's lattice, with the valence edge raised as spin–orbit coupling raises r²SCAN's. The code is our DFT code, but for the channel's lattice and spin–orbit shift and the glass's ε∞, which are VASP's.", "check_against_measurements": {"summary": "This method failed its check, against internal photoemission from one group on 12 channels and photoemission from seven groups on silicon. Between channels, a change in the insulator's conduction edge over the channel's valence edge was 0.68 eV off (root mean square), where 0.5 was allowed and predicting no change gives 0.70. A change of insulator was 0.69 eV off for electrons, against 0.64, and 0.87 for holes, against 0.92. Without silica, both were about twice as far off as predicting no change. Against internal photoemission, the conduction edges of insulators other than silica lay 0.5 eV too low on silicon, on average, and 0.5 eV too high on germanium. Barriers for holes were 0.7 eV too high on average, and Al₂O₃'s and HfO₂'s on silicon 0.9 to 2.3 eV too high. Nine of the alloy channels weren't compared, SiGe among them. The channel's gap, which the barrier for electrons subtracts, is unchecked, as are the density, the permittivity and the bonds.", "properties": {}}, "caveats": ["The potential feels no long-range field, and it sets where the ions near the interface end up, and so the interface's dipole. Melting eight pairs again in r²SCAN moved their mean barriers by up to 0.7 eV, and the standard errors leave that out.", "A stack has a gap if r²SCAN gives it over 0.3 eV at its one k-point. The others are averaged in, and the mean is unsound if they are the majority.", "By our own rule, a cell is partly crystallised if its cations' strongest Bragg peak is over half a perfect crystal's. Glassy ones have 0.15 to 0.4 of it, and some lie between.", "The hybrid's gaps of these glasses can miss those of real films by about 2 eV either way. Silica's is 9.9 eV against a measured 8.9 (Afanas'ev and Stesmans, 2000)."], "this_stack": {"electron_barrier_ev": 2.905, "hole_barrier_ev": 2.223, "r2scan_gap_at_one_k_point_ev": 1.359}, "mean_of_all_stacks": {"electron_barrier_ev": 2.957, "hole_barrier_ev": 2.17, "percent_with_a_gap": 100.0}, "partly_crystallised": false, "strongest_bragg_peak_of_the_cations": 0.193, "mean_atom_of_the_channel_faces": {"bonds_to_insulator_anions": 2.25, "bonds_to_insulator_cations": 0.312, "bonds_along_the_face": 0.0, "share_with_under_four_bonds": 0.062}, "largest_force_left_ev_angstrom": 0.175, "quench_ps": 13.8, "structure_from_learned_potential": {"lattice_angstrom": [[12.012, 0.0, 0.0], [0.0, 12.012, 0.0], [0.0, 0.0, 34.029]], "sites_fractional": [["In", 0.994, 0.9875, 0.4329], ["In", 0.2434, 0.1825, 0.4571], ["In", 0.0069, 0.4885, 0.4346], ["In", 0.3143, 0.7669, 0.4598], ["In", 0.5218, 0.9916, 0.4448], ["In", 0.7758, 0.2952, 0.4407], ["In", 0.5558, 0.5348, 0.4442], ["In", 0.7806, 0.7654, 0.4411], ["P", 0.1395, 0.3557, 0.4019], ["As", 0.3813, 0.1138, 0.4016], ["P", 0.1396, 0.8671, 0.3993], ["As", 0.3881, 0.6306, 0.4038], ["P", 0.6298, 0.3842, 0.3979], ["As", 0.8769, 0.1396, 0.3969], ["P", 0.6407, 0.8773, 0.3983], ["As", 0.891, 0.6332, 0.3939], ["In", 0.0121, 0.2555, 0.3527], ["In", 0.2448, 0.9982, 0.3537], ["In", 0.0172, 0.761, 0.3514], ["In", 0.247, 0.4984, 0.3568], ["In", 0.5028, 0.2507, 0.3551], ["In", 0.7515, 0.0084, 0.3529], ["In", 0.5084, 0.7541, 0.3543], ["In", 0.7524, 0.5076, 0.3523], ["P", 0.125, 0.125, 0.3089], ["As", 0.375, 0.375, 0.3089], ["P", 0.125, 0.625, 0.3089], ["As", 0.375, 0.875, 0.3089], ["P", 0.625, 0.125, 0.3089], ["As", 0.875, 0.375, 0.3089], ["P", 0.625, 0.625, 0.3089], ["As", 0.875, 0.875, 0.3089], ["In", 0.004, 0.0, 0.2647], ["In", 0.246, 0.25, 0.2647], ["In", 0.004, 0.5, 0.2647], ["In", 0.246, 0.75, 0.2647], ["In", 0.504, 0.0, 0.2647], ["In", 0.746, 0.25, 0.2647], ["In", 0.504, 0.5, 0.2647], ["In", 0.746, 0.75, 0.2647], ["P", 0.125, 0.375, 0.2206], ["As", 0.375, 0.125, 0.2206], ["P", 0.125, 0.875, 0.2206], ["As", 0.375, 0.625, 0.2206], ["P", 0.625, 0.375, 0.2206], ["As", 0.875, 0.125, 0.2206], ["P", 0.625, 0.875, 0.2206], ["As", 0.875, 0.625, 0.2206], ["In", 0.004, 0.25, 0.1765], ["In", 0.246, 0.0, 0.1765], ["In", 0.004, 0.75, 0.1765], ["In", 0.246, 0.5, 0.1765], ["In", 0.504, 0.25, 0.1765], ["In", 0.746, 0.0, 0.1765], ["In", 0.504, 0.75, 0.1765], ["In", 0.746, 0.5, 0.1765], ["P", 0.125, 0.125, 0.1324], ["As", 0.375, 0.375, 0.1324], ["P", 0.125, 0.625, 0.1324], ["As", 0.375, 0.875, 0.1324], ["P", 0.625, 0.125, 0.1324], ["As", 0.875, 0.375, 0.1324], ["P", 0.625, 0.625, 0.1324], ["As", 0.875, 0.875, 0.1324], ["In", 0.0077, 0.0024, 0.0878], ["In", 0.2485, 0.2496, 0.0869], ["In", 0.9978, 0.5067, 0.0868], ["In", 0.2465, 0.7476, 0.0891], ["In", 0.5047, 0.0031, 0.088], ["In", 0.7468, 0.2525, 0.0877], ["In", 0.497, 0.5025, 0.0876], ["In", 0.7435, 0.751, 0.0882], ["P", 0.1362, 0.3926, 0.0418], ["As", 0.3913, 0.1381, 0.0427], ["P", 0.1285, 0.8734, 0.0446], ["As", 0.3643, 0.6253, 0.0402], ["P", 0.6228, 0.3777, 0.0447], ["As", 0.8896, 0.1388, 0.0406], ["P", 0.6299, 0.8815, 0.0431], ["As", 0.8543, 0.6198, 0.0417], ["In", 0.0002, 0.2895, 0.9992], ["In", 0.2734, 0.9888, 0.008], ["In", 0.9883, 0.7558, 0.0059], ["In", 0.2188, 0.5335, 0.9889], ["In", 0.5449, 0.2501, 0.9911], ["In", 0.7714, 0.9961, 0.0003], ["In", 0.4936, 0.7619, 0.0022], ["In", 0.682, 0.5273, 0.9948], ["O", 0.0302, 0.5185, 0.6875], ["O", 0.7489, 0.9176, 0.7902], ["O", 0.358, 0.6452, 0.5037], ["O", 0.8263, 0.531, 0.7104], ["O", 0.0437, 0.9832, 0.7131], ["O", 0.2371, 0.6082, 0.8203], ["Ca", 0.1971, 0.0693, 0.6202], ["Sc", 0.4597, 0.9107, 0.7783], ["Ca", 0.893, 0.1383, 0.8638], ["Ca", 0.862, 0.8351, 0.6458], ["O", 0.8736, 0.8989, 0.4674], ["O", 0.4149, 0.7423, 0.6557], ["O", 0.8287, 0.0382, 0.5467], ["Sc", 0.1532, 0.9836, 0.5192], ["Sc", 0.9523, 0.8448, 0.9188], ["O", 0.0897, 0.3156, 0.5358], ["Ca", 0.8862, 0.8825, 0.742], ["O", 0.5693, 0.0656, 0.4996], ["Sc", 0.0792, 0.4804, 0.5386], ["Sc", 0.7341, 0.9273, 0.8546], ["Sc", 0.4448, 0.9836, 0.5295], ["Sc", 0.2856, 0.4148, 0.6027], ["Sc", 0.4919, 0.5891, 0.6342], ["O", 0.7581, 0.8201, 0.5736], ["Sc", 0.0004, 0.2824, 0.7802], ["O", 0.1311, 0.4078, 0.7906], ["O", 0.0116, 0.3595, 0.9454], ["Sc", 0.1131, 0.8659, 0.6801], ["O", 0.3976, 0.0123, 0.7354], ["O", 0.3335, 0.8098, 0.7955], ["O", 0.0275, 0.2589, 0.7207], ["O", 0.791, 0.0128, 0.6326], ["O", 0.8288, 0.7021, 0.7615], ["Ca", 0.5988, 0.2197, 0.8351], ["O", 0.8851, 0.6879, 0.9167], ["Sc", 0.6907, 0.7518, 0.7902], ["Sc", 0.449, 0.4767, 0.9155], ["O", 0.0771, 0.6511, 0.7627], ["O", 0.8436, 0.5059, 0.6245], ["Sc", 0.6475, 0.9397, 0.5952], ["O", 0.3393, 0.5197, 0.6446], ["O", 0.4414, 0.1927, 0.9475], ["Ca", 0.4686, 0.1869, 0.7373], ["O", 0.6328, 0.5901, 0.7823], ["Sc", 0.8591, 0.8775, 0.5283], ["O", 0.4591, 0.6059, 0.576], ["Sc", 0.5095, 0.5086, 0.7435], ["O", 0.0234, 0.7001, 0.8444], ["O", 0.3557, 0.0289, 0.5798], ["O", 0.299, 0.0615, 0.5045], ["O", 0.8942, 0.8824, 0.9744], ["O", 0.1791, 0.8297, 0.4908], ["Sc", 0.0816, 0.3529, 0.8901], ["Sc", 0.3023, 0.153, 0.9209], ["Sc", 0.8269, 0.3856, 0.5821], ["O", 0.8545, 0.4411, 0.4619], ["O", 0.6051, 0.9038, 0.8958], ["O", 0.602, 0.664, 0.9689], ["O", 0.4393, 0.53, 0.8053], ["O", 0.6532, 0.109, 0.9777], ["Sc", 0.9754, 0.1206, 0.696], ["Sc", 0.7663, 0.4984, 0.7655], ["O", 0.0365, 0.9206, 0.6273], ["O", 0.5338, 0.7939, 0.822], ["O", 0.3726, 0.0123, 0.8983], ["O", 0.3099, 0.3083, 0.4907], ["O", 0.0882, 0.0845, 0.4754], ["O", 0.6393, 0.184, 0.7686], ["O", 0.9049, 0.2387, 0.5817], ["O", 0.5585, 0.5928, 0.6928], ["O", 0.6036, 0.1697, 0.686], ["Sc", 0.7135, 0.2613, 0.7204], ["Sc", 0.2326, 0.7116, 0.7657], ["O", 0.6795, 0.316, 0.5644], ["O", 0.4449, 0.8691, 0.4823], ["Sc", 0.7691, 0.085, 0.7823], ["O", 0.5901, 0.448, 0.625], ["O", 0.3872, 0.8801, 0.9726], ["O", 0.4073, 0.3685, 0.7519], ["O", 0.8112, 0.0942, 0.7184], ["Sc", 0.0536, 0.7213, 0.5043], ["O", 0.6853, 0.6745, 0.6391], ["O", 0.5132, 0.8652, 0.566], ["Sc", 0.5843, 0.5013, 0.8361], ["O", 0.7386, 0.8646, 0.6973], ["O", 0.2173, 0.0414, 0.9535], ["Sc", 0.2734, 0.8921, 0.9235], ["Ca", 0.6147, 0.2449, 0.6241], ["O", 0.2613, 0.812, 0.5792], ["Sc", 0.7852, 0.6503, 0.593], ["O", 0.9738, 0.776, 0.6947], ["Sc", 0.3857, 0.8837, 0.6091], ["O", 0.7992, 0.4687, 0.9548], ["Sc", 0.829, 0.3921, 0.8436], ["O", 0.2509, 0.4943, 0.5522], ["O", 0.5034, 0.6012, 0.8801], ["Ca", 0.5477, 0.7023, 0.5253], ["Sc", 0.7042, 0.4977, 0.6701], ["O", 0.7413, 0.5184, 0.8754], ["O", 0.8615, 0.3512, 0.7547], ["O", 0.7505, 0.7518, 0.8468], ["O", 0.8751, 0.9521, 0.8847], ["Sc", 0.0894, 0.7891, 0.5928], ["O", 0.5276, 0.4745, 0.5018], ["O", 0.6065, 0.0935, 0.5814], ["O", 0.0932, 0.4392, 0.6042], ["Sc", 0.3807, 0.8894, 0.698], ["Sc", 0.6927, 0.0195, 0.6805], ["O", 0.0845, 0.0898, 0.5635], ["O", 0.6717, 0.648, 0.4711], ["O", 0.2801, 0.9388, 0.6546], ["O", 0.7887, 0.3278, 0.671], ["Sc", 0.2785, 0.6482, 0.6775], ["O", 0.9793, 0.3042, 0.8464], ["O", 0.5399, 0.3796, 0.8767], ["O", 0.6426, 0.4144, 0.7264], ["O", 0.032, 0.5147, 0.8875], ["Sc", 0.6924, 0.1476, 0.5332], ["Sc", 0.9282, 0.3881, 0.6989], ["Ca", 0.1664, 0.6691, 0.8866], ["O", 0.942, 0.7027, 0.6076], ["Sc", 0.877, 0.6466, 0.8567], ["O", 0.2969, 0.5197, 0.9355], ["Sc", 0.0736, 0.2714, 0.5922], ["O", 0.5642, 0.4177, 0.9559], ["O", 0.02, 0.8684, 0.5418], ["O", 0.8946, 0.5229, 0.8119], ["O", 0.148, 0.6949, 0.6432], ["O", 0.2388, 0.2559, 0.6068], ["O", 0.1191, 0.828, 0.9209], ["O", 0.5642, 0.9198, 0.6487], ["O", 0.5181, 0.8201, 0.7309], ["Sc", 0.3991, 0.6857, 0.834], ["Sc", 0.5707, 0.4486, 0.5619], ["Sc", 0.6028, 0.7697, 0.6833], ["O", 0.692, 0.3878, 0.8114], ["Sc", 0.0204, 0.5682, 0.6326], ["O", 0.0241, 0.1535, 0.6402], ["Sc", 0.067, 0.5612, 0.8111], ["O", 0.4884, 0.024, 0.8207], ["Sc", 0.293, 0.4619, 0.7795], ["Ca", 0.9629, 0.1883, 0.5149], ["O", 0.2428, 0.7926, 0.7129], ["Sc", 0.9527, 0.6401, 0.7245], ["Sc", 0.2942, 0.659, 0.5565], ["O", 0.1131, 0.6571, 0.5539], ["Sc", 0.9315, 0.0677, 0.5986], ["O", 0.697, 0.566, 0.5515], ["Sc", 0.8062, 0.5568, 0.5035], ["Sc", 0.6923, 0.3962, 0.914], ["O", 0.7288, 0.0891, 0.8405], ["O", 0.9073, 0.4812, 0.5445], ["O", 0.787, 0.2185, 0.4932], ["O", 0.8791, 0.7058, 0.5058], ["Sc", 0.3647, 0.4472, 0.5114], ["O", 0.3105, 0.5838, 0.7365], ["O", 0.066, 0.6154, 0.9741], ["O", 0.342, 0.7876, 0.8814], ["O", 0.4191, 0.365, 0.5647], ["Ca", 0.524, 0.0162, 0.9441], ["Sc", 0.9491, 0.5365, 0.939], ["O", 0.0752, 0.5623, 0.4844], ["Ca", 0.3201, 0.205, 0.5488], ["O", 0.9227, 0.1393, 0.795], ["Sc", 0.4651, 0.9132, 0.8621], ["Ca", 0.6502, 0.7053, 0.9046], ["O", 0.7722, 0.2839, 0.8852], ["O", 0.2154, 0.265, 0.8938]]}, "structure_after_r2scan": {"lattice_angstrom": [[12.012, 0.0, 0.0], [0.0, 12.012, 0.0], [0.0, 0.0, 34.029]], "sites_fractional": [["In", 0.9891, 0.9776, 0.434], ["In", 0.2448, 0.1463, 0.4602], ["In", 0.0012, 0.4765, 0.4343], ["In", 0.3121, 0.7598, 0.4618], ["In", 0.518, 0.9763, 0.446], ["In", 0.7697, 0.2795, 0.4414], ["In", 0.5405, 0.5193, 0.4463], ["In", 0.7741, 0.7445, 0.4425], ["P", 0.1402, 0.3519, 0.4011], ["As", 0.3796, 0.1011, 0.402], ["P", 0.1364, 0.8623, 0.3993], ["As", 0.3829, 0.6263, 0.4043], ["P", 0.6246, 0.3754, 0.3988], ["As", 0.877, 0.1329, 0.397], ["P", 0.6399, 0.8668, 0.3989], ["As", 0.8886, 0.6244, 0.3936], ["In", 0.011, 0.2543, 0.353], ["In", 0.2399, 0.994, 0.3538], ["In", 0.013, 0.757, 0.3519], ["In", 0.2427, 0.4963, 0.3573], ["In", 0.4981, 0.2465, 0.356], ["In", 0.7479, 0.0032, 0.3539], ["In", 0.5049, 0.7497, 0.3552], ["In", 0.7468, 0.5012, 0.3534], ["P", 0.125, 0.125, 0.3089], ["As", 0.375, 0.375, 0.3089], ["P", 0.125, 0.625, 0.3089], ["As", 0.375, 0.875, 0.3089], ["P", 0.625, 0.125, 0.3089], ["As", 0.875, 0.375, 0.3089], ["P", 0.625, 0.625, 0.3089], ["As", 0.875, 0.875, 0.3089], ["In", 0.004, 0.0, 0.2647], ["In", 0.246, 0.25, 0.2647], ["In", 0.004, 0.5, 0.2647], ["In", 0.246, 0.75, 0.2647], ["In", 0.504, 0.0, 0.2647], ["In", 0.746, 0.25, 0.2647], ["In", 0.504, 0.5, 0.2647], ["In", 0.746, 0.75, 0.2647], ["P", 0.125, 0.375, 0.2206], ["As", 0.375, 0.125, 0.2206], ["P", 0.125, 0.875, 0.2206], ["As", 0.375, 0.625, 0.2206], ["P", 0.625, 0.375, 0.2206], ["As", 0.875, 0.125, 0.2206], ["P", 0.625, 0.875, 0.2206], ["As", 0.875, 0.625, 0.2206], ["In", 0.004, 0.25, 0.1765], ["In", 0.246, 0.0, 0.1765], ["In", 0.004, 0.75, 0.1765], ["In", 0.246, 0.5, 0.1765], ["In", 0.504, 0.25, 0.1765], ["In", 0.746, 0.0, 0.1765], ["In", 0.504, 0.75, 0.1765], ["In", 0.746, 0.5, 0.1765], ["P", 0.125, 0.125, 0.1324], ["As", 0.375, 0.375, 0.1324], ["P", 0.125, 0.625, 0.1324], ["As", 0.375, 0.875, 0.1324], ["P", 0.625, 0.125, 0.1324], ["As", 0.875, 0.375, 0.1324], ["P", 0.625, 0.625, 0.1324], ["As", 0.875, 0.875, 0.1324], ["In", 0.0071, 0.0006, 0.0877], ["In", 0.2482, 0.2493, 0.087], ["In", 0.9961, 0.5076, 0.0862], ["In", 0.2468, 0.746, 0.0885], ["In", 0.5043, 0.0034, 0.0877], ["In", 0.7468, 0.2514, 0.0874], ["In", 0.4978, 0.5007, 0.0871], ["In", 0.7454, 0.7487, 0.0873], ["P", 0.1309, 0.3875, 0.0415], ["As", 0.3893, 0.1374, 0.0422], ["P", 0.1239, 0.8683, 0.0441], ["As", 0.36, 0.6179, 0.0396], ["P", 0.62, 0.3727, 0.0438], ["As", 0.8849, 0.1322, 0.04], ["P", 0.627, 0.8784, 0.0428], ["As", 0.8539, 0.6173, 0.0395], ["In", 0.9946, 0.2823, 0.9992], ["In", 0.2695, 0.9855, 0.0091], ["In", 0.9875, 0.7531, 0.0016], ["In", 0.2105, 0.5243, 0.9883], ["In", 0.5406, 0.2443, 0.9895], ["In", 0.7661, 0.9907, 0.9986], ["In", 0.489, 0.7573, 0.0029], ["In", 0.6764, 0.5218, 0.9933], ["O", 0.0132, 0.5112, 0.6897], ["O", 0.7246, 0.909, 0.7893], ["O", 0.3464, 0.6372, 0.5052], ["O", 0.8091, 0.5211, 0.712], ["O", 0.0146, 0.9719, 0.7117], ["O", 0.223, 0.5989, 0.8216], ["Ca", 0.172, 0.0609, 0.6249], ["Sc", 0.4389, 0.899, 0.7785], ["Ca", 0.873, 0.1276, 0.8627], ["Ca", 0.842, 0.8193, 0.6492], ["O", 0.8636, 0.8883, 0.4655], ["O", 0.3899, 0.7261, 0.6562], ["O", 0.8264, 0.0235, 0.5458], ["Sc", 0.1437, 0.9558, 0.5228], ["Sc", 0.94, 0.8349, 0.916], ["O", 0.0834, 0.2989, 0.5437], ["Ca", 0.8617, 0.8727, 0.7423], ["O", 0.5641, 0.0596, 0.4975], ["Sc", 0.0639, 0.4663, 0.5416], ["Sc", 0.7151, 0.9192, 0.8538], ["Sc", 0.4463, 0.9861, 0.5354], ["Sc", 0.2621, 0.4016, 0.6056], ["Sc", 0.4699, 0.575, 0.6351], ["O", 0.716, 0.7931, 0.5558], ["Sc", 0.9941, 0.2673, 0.7841], ["O", 0.1198, 0.3982, 0.7944], ["O", 0.0041, 0.352, 0.9452], ["Sc", 0.0916, 0.8539, 0.6807], ["O", 0.3794, 0.0002, 0.7346], ["O", 0.3136, 0.8003, 0.7965], ["O", 0.014, 0.2453, 0.7241], ["O", 0.7641, 0.9839, 0.6285], ["O", 0.808, 0.6947, 0.7623], ["Ca", 0.5833, 0.2165, 0.8346], ["O", 0.8734, 0.6772, 0.9176], ["Sc", 0.6678, 0.7433, 0.7903], ["Sc", 0.4354, 0.4631, 0.915], ["O", 0.0598, 0.6399, 0.7664], ["O", 0.8147, 0.4988, 0.6246], ["Sc", 0.6261, 0.8906, 0.5955], ["O", 0.3206, 0.5053, 0.6465], ["O", 0.4345, 0.1869, 0.9464], ["Ca", 0.4414, 0.1764, 0.7378], ["O", 0.6136, 0.5809, 0.7812], ["Sc", 0.8441, 0.8645, 0.5244], ["O", 0.4455, 0.588, 0.5762], ["Sc", 0.4925, 0.4992, 0.7434], ["O", 0.0084, 0.6957, 0.8488], ["O", 0.3499, 0.0342, 0.5869], ["O", 0.2914, 0.04, 0.5099], ["O", 0.887, 0.8777, 0.9716], ["O", 0.1668, 0.8112, 0.4894], ["Sc", 0.0714, 0.3412, 0.8898], ["Sc", 0.293, 0.1461, 0.9216], ["Sc", 0.7932, 0.3732, 0.5818], ["O", 0.8475, 0.4277, 0.4601], ["O", 0.5883, 0.8955, 0.8952], ["O", 0.5954, 0.6598, 0.9686], ["O", 0.4237, 0.5202, 0.8047], ["O", 0.6486, 0.103, 0.9751], ["Sc", 0.9482, 0.114, 0.6985], ["Sc", 0.7488, 0.491, 0.7663], ["O", 0.0116, 0.9075, 0.6271], ["O", 0.514, 0.7833, 0.8221], ["O", 0.3594, 0.0042, 0.8993], ["O", 0.2851, 0.2852, 0.4926], ["O", 0.0835, 0.065, 0.4783], ["O", 0.615, 0.1747, 0.7659], ["O", 0.8829, 0.229, 0.5826], ["O", 0.5583, 0.5857, 0.6891], ["O", 0.575, 0.1604, 0.6789], ["Sc", 0.6817, 0.24, 0.7149], ["Sc", 0.2144, 0.7006, 0.7669], ["O", 0.6474, 0.2855, 0.5664], ["O", 0.444, 0.8594, 0.4846], ["Sc", 0.7449, 0.0761, 0.7813], ["O", 0.5774, 0.4433, 0.6245], ["O", 0.3802, 0.8746, 0.9733], ["O", 0.3909, 0.3606, 0.7514], ["O", 0.7813, 0.0864, 0.716], ["Sc", 0.0427, 0.7029, 0.504], ["O", 0.6673, 0.723, 0.6294], ["O", 0.4811, 0.8444, 0.5681], ["Sc", 0.5684, 0.4929, 0.8361], ["O", 0.7146, 0.8589, 0.698], ["O", 0.2086, 0.0367, 0.9551], ["Sc", 0.2618, 0.8852, 0.9258], ["Ca", 0.5259, 0.1973, 0.6112], ["O", 0.2364, 0.8115, 0.5765], ["Sc", 0.7609, 0.6413, 0.5905], ["O", 0.9546, 0.7611, 0.6964], ["Sc", 0.3599, 0.8789, 0.6104], ["O", 0.7907, 0.4581, 0.9531], ["Sc", 0.8172, 0.3824, 0.8402], ["O", 0.2378, 0.4822, 0.5542], ["O", 0.486, 0.5901, 0.88], ["Ca", 0.5371, 0.6981, 0.5258], ["Sc", 0.691, 0.4691, 0.6719], ["O", 0.7253, 0.5105, 0.8739], ["O", 0.8657, 0.3581, 0.7646], ["O", 0.7298, 0.7447, 0.8466], ["O", 0.8587, 0.9418, 0.8824], ["Sc", 0.0684, 0.776, 0.5926], ["O", 0.5047, 0.4516, 0.5025], ["O", 0.5826, 0.0469, 0.5744], ["O", 0.0721, 0.4357, 0.6073], ["Sc", 0.3612, 0.8752, 0.6982], ["Sc", 0.6653, 0.0068, 0.6761], ["O", 0.0754, 0.0697, 0.5656], ["O", 0.6603, 0.6277, 0.4718], ["O", 0.2524, 0.9238, 0.6561], ["O", 0.7903, 0.3161, 0.6776], ["Sc", 0.2541, 0.6353, 0.6784], ["O", 0.9668, 0.2895, 0.847], ["O", 0.5257, 0.3697, 0.8755], ["O", 0.6241, 0.4004, 0.7252], ["O", 0.025, 0.5027, 0.8861], ["Sc", 0.6852, 0.1298, 0.5335], ["Sc", 0.9192, 0.3796, 0.7074], ["Ca", 0.1536, 0.6592, 0.8913], ["O", 0.9146, 0.694, 0.6055], ["Sc", 0.8574, 0.6418, 0.8575], ["O", 0.2838, 0.5106, 0.9343], ["Sc", 0.0426, 0.269, 0.6007], ["O", 0.5542, 0.4118, 0.9547], ["O", 0.0048, 0.8489, 0.5402], ["O", 0.879, 0.5237, 0.8144], ["O", 0.1239, 0.6845, 0.6427], ["O", 0.2088, 0.2465, 0.6143], ["O", 0.1063, 0.8209, 0.9239], ["O", 0.5293, 0.9097, 0.6511], ["O", 0.4952, 0.8045, 0.7315], ["Sc", 0.38, 0.6759, 0.8353], ["Sc", 0.5485, 0.4327, 0.5635], ["Sc", 0.5821, 0.7615, 0.6832], ["O", 0.6752, 0.3803, 0.81], ["Sc", 0.9926, 0.5608, 0.6351], ["O", 0.9967, 0.1397, 0.6422], ["Sc", 0.0527, 0.5521, 0.8163], ["O", 0.4675, 0.0131, 0.8201], ["Sc", 0.2775, 0.4534, 0.7807], ["Ca", 0.9571, 0.1741, 0.5186], ["O", 0.2198, 0.779, 0.7134], ["Sc", 0.9357, 0.63, 0.7285], ["Sc", 0.2811, 0.6491, 0.5568], ["O", 0.0983, 0.642, 0.5548], ["Sc", 0.9137, 0.0478, 0.5993], ["O", 0.6878, 0.5303, 0.5516], ["Sc", 0.797, 0.5356, 0.5028], ["Sc", 0.6816, 0.389, 0.9125], ["O", 0.7077, 0.0812, 0.8393], ["O", 0.8929, 0.458, 0.5449], ["O", 0.7809, 0.2086, 0.4951], ["O", 0.8692, 0.6873, 0.5007], ["Sc", 0.3451, 0.4204, 0.514], ["O", 0.2944, 0.5738, 0.7366], ["O", 0.062, 0.609, 0.9706], ["O", 0.326, 0.7797, 0.8826], ["O", 0.3966, 0.3382, 0.5693], ["Ca", 0.5144, 0.009, 0.944], ["Sc", 0.9407, 0.5266, 0.9382], ["O", 0.0645, 0.5413, 0.4863], ["Ca", 0.2578, 0.1906, 0.5513], ["O", 0.9004, 0.1269, 0.7936], ["Sc", 0.4464, 0.9051, 0.8623], ["Ca", 0.6284, 0.6994, 0.904], ["O", 0.7571, 0.2766, 0.8821], ["O", 0.2078, 0.2577, 0.8936]]}, "definitions": "The barrier for holes is the channel's valence edge less the insulator's, and that for electrons is the insulator's conduction edge less the channel's. By our own rule, the glass's valence edge passes over one filled level for every 20 anions, which in oxides usually puts it 0.2 to 0.7 eV under the highest, and with nitrogen can put it further. Its conduction edge passes over up to as many empty levels that are spread over fewer than ten atoms.", "run_times": ["r²SCAN and HSE06 on the channel's crystal in our DFT code (8 atoms): 118 s on 16 vCPUs (AMD EPYC).", "melt, quench and vibrations of the glass with PET-MAD, 6 runs (108 atoms): 1,023 to 1,347 s each on 4 vCPUs (Intel Xeon).", "r²SCAN relaxation of the glass in our DFT code, 6 runs (108 atoms): 122 to 393 s each on 16 vCPUs (Intel Xeon).", "levels of the glass in our DFT code, once with HSE06 and twice with dielectric-dependent PBE0, 6 runs (108 atoms): 282 to 488 s each on 16 vCPUs (AMD EPYC, Intel Xeon).", "melt and quench of the insulator on the channel with PET-MAD, 10 runs (256 atoms): 795 to 1,354 s each on 16 vCPUs (Intel Xeon).", "r²SCAN relaxation of the stack in our DFT code, 10 runs (256 atoms): 349 to 762 s each on 16 vCPUs (Intel Xeon)."]}